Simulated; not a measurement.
{"formula": "Nb2NiTe6", "space_group": "C2/m", "property": "optical response and colour of a metal", "method": {"name": "r²SCAN+rVV10", "program": "dft", "known_error": "In our tests on 21 metals, its reflectance near 633 nm missed the measured one by 4 percentage points in the median, but by 19 to 28 in copper, TiN and AuAl₂, and in an earlier test by 38 in VN."}, "notes": ["The spectrum is that of independent particles, without local fields or spin–orbit coupling. The free electrons' damping isn't calculated, but taken as 0.1 eV. The transitions between bands are smeared by 0.1 eV, and their lifetimes, which would smooth peaks and dips, are left out.", "A reflectance is a flat surface's at normal incidence, and the colour is that of its mirror reflection in daylight. They and ε are means over polarisations. The film is free-standing and has that mean ε, and the sunlight is AM1.5G. The sphere is far smaller than the wavelength, and a value for a range is a mean over photon energy. The dip is the lowest clear local minimum from 390 to 750 nm, and its place is only rough.", "Local fields would change ε most for light polarised perpendicular to its layers.", "The lowest plasmon is taken as the first energy at which ε₁ rises through zero with an ε₂ under 2, or under 5 if that zero is sharp. The strongest peak of energy loss can lie far higher. Over 8 eV ε₁ often grazes zero, so the plasmon can be many eV wide, and another zero could have counted. Its energy hasn't been tested against measurement."], "structure": {"cell": {"a": 13.74, "b": 3.591, "c": 11.188, "beta": 118.6}, "sites": [["Ni", "2a", 0, 0, 0], ["Nb", "4i", 0.3296, 0, 0.7187], ["Te", "4i", -0.0043, 0, 0.2224], ["Te", "4i", 0.2068, 0, 0.1154], ["Te", "4i", 0.3385, 0, 0.461]], "relaxed_in": "r²SCAN+rVV10", "starting_structure": "a guess, made by putting other elements into a structure that a learned potential had relaxed, and scaling its cell"}, "values": {"unscreened_plasma_energy_of_free_electrons_eV": 1.96, "least_unscreened_plasma_energy_over_polarisations_eV": 0.73, "polarisation_of_plasmon_and_onset": "in the direction in which the crystal conducts best", "lowest_plasmon_eV": 18.06, "interband_onset_eV": null, "reflectance_percent": {"450 nm": 39, "550 nm": 39, "633 nm": 43, "650 nm": 44}, "permittivity_at_633_nm": {"ε1": 7.5, "ε2": 14}, "dip_in_reflectance": {"wavelength_nm": 530, "reflectance_percent": 38}, "interband_ε2": {"0.5 eV": 7.7, "0.75 eV": 9.1, "1 eV": 17, "1.25 eV": 18, "1.5 eV": 13, "2 eV": 13, "3 eV": 12, "5 eV": 9.3}, "colour_CIELAB": {"L*": 69, "a*": 3, "b*": 1, "C*": 3}, "sunlight_absorbed_by_an_opaque_piece_percent": 57, "daylight_through_a_10_nm_film_percent": 35, "width_of_hyperbolic_range_eV": 0.05, "absorption_of_a_small_sphere_in_water_um2_per_um3": {"400 to 700 nm": 12, "700 to 1350 nm": 4.3}, "mean_interband_ε2_from_800_to_2500_nm": 14}, "ground_state": {"method": "r²SCAN+rVV10", "program": "dft", "energy_above_hull_meV_per_atom": 45, "magnetic_order": "none"}, "notes_on_the_results": {"notes": ["The free electrons' plasma energy is 1.96 eV (3.0 along b, 1.5 at 40° from c and 0.7 at 11° from a). The plasmon is given for light polarised in the direction in which the crystal conducts best. That polarisation's ε₁ first rises through zero at 0.54 eV, but with an ε₂ of 18 that is too damped to count as a plasmon. The lowest zero that is sharp, or has little loss, is the plasmon at 18.06 eV.", "Up to 8 eV, the mean ε₂ of the transitions between bands has local peaks of 19 at 1.2 eV and 13 at 3.6 eV. For light polarised in the direction in which the crystal conducts best, the ε₂ of the transitions between bands is already over 1 at 0.3 eV, the lowest energy that is looked at, so no onset is given. A clear window, in which it stays under 1 just above the plasmon, is looked for only where the plasmon lies under 5 eV.", "At 633 nm, by axis, ε is 2.0 + 14i along b, 8.5 + 16i at 43° from a and 12 + 11i at 15° from c. Depending on the polarisation, the reflectance runs from 37 to 47%, a contrast of 11 points by the unrounded values.", "The absorption of a small sphere of it in water has no strong, clear peak between 0.5 and 5 eV, but rises to 53 μm² per μm³ by 5 eV. The sphere's plasmon needs ε₁ near −3.5 and a small ε₂.", "From 0.3 eV, the lowest energy that is looked at, to 0.35 eV the crystal is hyperbolic: ε₁ is negative for one polarisation and positive for another, and in both larger in size than ε₂. The loss matters least at 0.30 eV, where ε is −54 + 45i along b and 11 + 6.3i at 13° from a. Its upper end is set by the negative ε₁, and just beyond it ε is −32 + 33i along b."]}, "run_times": {"this_property": ["r²SCAN+rVV10 single point with independent-particle optics (9 atoms, 288 k-points, 153 bands, k·p interpolation between the k-points): 56 s on 16 vCPUs (AMD EPYC)."]}}